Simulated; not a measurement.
{"formula": "CaOBr2", "space_group": "Cm", "property": "band gap", "method": {"name": "HSE06, without phonons or spin–orbit coupling, but for the values that name the coupling", "program": "dft", "known_error": "In our tests on 150 semiconductors to which it gave 1 to 4 eV, HSE06 missed the measured gap by 0.3 eV on average, and was up to about 1 eV too narrow in ionic ones."}, "notes": ["In our tests on 16 gaps under 4 eV, HSE06 with the coupling was 0.2 eV narrower than measured on average, and it can be 1 eV narrower in an ionic crystal.", "Coordinates of k are in the reciprocal axes of the conventional cell."], "structure": {"cell": {"a": 6.921, "b": 3.939, "c": 7.043, "beta": 94.68}, "sites": [["Ca", "2a", 0, 0, 0], ["O", "2a", 0.338, 0, 0.0897], ["Br", "2a", 0.4534, 0, 0.3411], ["Br", "2a", 0.6486, 0, 0.7361]], "relaxed_in": "r²SCAN", "starting_structure": "a calculated one from the Alexandria database"}, "values": {"band_gap_eV": 3.51, "gap_type": "indirect", "valence_top_at": "Γ", "conduction_bottom_at": "zone-boundary point k = (0, 0, 0.5)", "least_direct_gap_eV": 3.81, "least_direct_gap_at": "zone-boundary point k = (0, 0, 0.5)", "band_gap_with_spin_orbit_eV": 3.44}, "ground_state": {"method": "r²SCAN", "program": "dft", "energy_above_hull_meV_per_atom": 34, "band_gap_eV": 2.56, "magnetic_order": "none"}, "notes_on_the_results": {"notes": ["The gap with spin–orbit coupling is HSE06's, less the 0.07 eV that the coupling takes from the gap in r²SCAN on this structure.", "The remaining notes are on the crystal's structure and ground state.", "The crystal's relaxation began in space group P1 with 4 atoms in the primitive cell, and ended within 0.03 Å of the higher symmetry of space group Cm."]}, "run_times": {"this_property": ["HSE06 single point with band energies (4 atoms, 108 k-points, bands at 4 k-points): 13 s on 16 vCPUs (Intel Xeon).", "r²SCAN+SOC single point with band energies (4 atoms, 108 k-points, with a search for the band edges over many further k-points): 15 s on 16 vCPUs (Intel Xeon).", "Together these used 7.5 vCPU-minutes.", "Of these, the runs added for a study of the band edges with spin–orbit coupling (methods run: r²SCAN+SOC) used 4.0 vCPU-minutes.", "A calculation may also rest on runs that weren't added for it."]}}